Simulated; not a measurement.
{"formula": "SiAs4Te7", "space_group": "P-3m1", "property": "spin–orbit splittings at the band edges", "method": {"name": "r²SCAN with spin–orbit coupling", "program": "dft", "known_error": "In our tests on 11 semiconductors with no atom heavier than tellurium, r²SCAN's split-off energies were typically 5% under the measured ones (in Carrier and Wei, arXiv:cond-mat/0403409), while its gaps are usually too narrow, and its spin splittings have had only one test against measurement (Sakano et al., arXiv:1205.3005)."}, "notes": ["The bands, and so the gap, were made self-consistent with spin–orbit coupling, with no atom moved.", "The remaining notes are on the crystal's structure and ground state.", "With spin–orbit coupling a gap in r²SCAN+rVV10 is usually too narrow, so it needn't be nearer the real one than the gap without."], "caution": "The crystal's structure or ground state is in some doubt; see the notes after the results.", "structure": {"cell": {"a": 4.054, "c": 23.081}, "sites": [["Si", "1a", 0, 0, 0], ["As", "2d", "1/3", "2/3", 0.1527], ["As", "2d", "1/3", "2/3", 0.4203], ["Te", "1b", 0, 0, 0.5], ["Te", "2c", 0, 0, 0.2212], ["Te", "2d", "1/3", "2/3", 0.6486], ["Te", "2d", "1/3", "2/3", 0.9291]], "relaxed_in": "r²SCAN+rVV10", "starting_structure": "a calculated one from the Alexandria database"}, "values": {"r²SCAN_gap_without_the_coupling_eV": 0.17, "r²SCAN_gap_with_the_coupling_eV": 0.0}, "ground_state": {"method": "r²SCAN+rVV10", "program": "dft", "energy_above_hull_meV_per_atom": 73, "magnetic_order": "none"}, "notes_on_the_results": {"notes": ["With the coupling any gap is under 0.05 eV in this functional, so there are no band edges to tell of.", "HSE06 with the coupling keeps a gap, of 0.16 eV.", "The remaining notes are on the crystal's structure and ground state.", "In r²SCAN+rVV10, a gap as narrow as this crystal's is often half the real one, or less."]}, "run_times": {"this_property": ["r²SCAN single point, 2 runs (12 atoms): 4 s (36 k-points) and 8 s (144 k-points) on 4 vCPUs (AMD EPYC).", "r²SCAN single point with band energies, 4 runs (12 atoms, 144 k-points): from 8 s (bands at 51 k-points) to 22 s (bands at 125 k-points) on 16 vCPUs (AMD EPYC), summing to 65 s.", "r²SCAN single point with band energies, 2 runs (12 atoms, 144 k-points): 10 s (bands at 10 k-points) and 12 s (bands at 19 k-points) on 4 vCPUs (AMD EPYC).", "r²SCAN+SOC single point with band energies (12 atoms, 98 k-points, with a search for the band edges over many further k-points): 32 s on 16 vCPUs (AMD EPYC).", "Together these used 28 vCPU-minutes."]}}